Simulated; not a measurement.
{"formula": "ZrCu3Al2", "space_group": "P6/mmm", "property": "orbital make-up of the electronic states", "method": {"name": "r²SCAN, with Löwdin's projections of the states", "program": "our DFT code", "known_error": "In our tests on 61 crystals, our DFT code and VASP agreed within 0.05 eV on a centre and 1 point on a share nine times in ten, but another choice of orbitals often changes a share by 10 to 60% of itself, and typically moves a centre by 0.1 eV, or by 0.3 for an early metal's d and 0.7 for a metal's p."}, "notes": ["Our DFT code projects the states on free atoms' orbitals, made orthogonal by Löwdin's method, and our own script averages over energy, so counts and shares are approximate.", "A shell's centre is the mean energy of the middle 80% of its filled states, over all its element's atoms, and its marks are the means around their 10% and 90% points. Its count includes its share of the bonds, so a formally empty shell has one too.", "Energies are from the Fermi level, and states are counted down to −12 eV, or −17 for Zr 4d and Al 3p. A shell may have gaps between its marks, so its centre is a mean and needn't be a level. Weight in a distant band can pull a mark far out, and the centre too.", "Densities of states are of both spins, and are converged to about 5%, except beside narrow peaks and in dips. Those at the Fermi level are averaged over about 0.1 eV, so beside a steep edge they take in its tail.", "The rest of the states lies in shells that aren't named, such as most elements' outer s, or in no orbital, as between the atoms. Most metals' empty p shells aren't projected on, so their neighbours' counts and shares take in part of that weight."], "caution": "The crystal's structure or ground state is in some doubt; see the notes after the results.", "values": {"filled_shells": {"Zr 4d": {"electrons_per_atom": 3.2, "centre_eV": -1.73, "lower_mark_eV": -5.4, "upper_mark_eV": -0.2}, "Cu 3d": {"electrons_per_atom": 9.7, "centre_eV": -3.48, "lower_mark_eV": -4.6, "upper_mark_eV": -2.4}, "Al 3p": {"electrons_per_atom": 2.6, "centre_eV": -3.47, "lower_mark_eV": -7.1, "upper_mark_eV": -0.6}}, "states_at_the_fermi_level_per_eV_per_atom": 0.47, "mean_states_per_eV_per_atom_in_ranges_from_the_fermi_level": {"−1.5 to 0 eV": 0.55, "−0.3 to 0 eV": 0.61, "0 to 0.3 eV": 0.39, "0 to 1.5 eV": 0.36}, "shares_at_the_fermi_level_percent": {"Zr 4d": 50, "Al 3p": 24, "Cu 3d": 13, "the rest": 13}, "states_at_the_fermi_level_per_eV_per_atom_of_its_element": {"Zr 4d": 1.4, "Cu 3d": 0.12, "Al 3p": 0.34}}, "structure": {"cell": {"a": 5.089, "c": 3.919}, "sites": [["Zr", "1a", 0, 0, 0], ["Cu", "3g", 0.5, 0, 0.5], ["Al", "2c", "1/3", "2/3", 0]], "relaxed_in": "r²SCAN", "starting_structure": "a calculated one from the Alexandria database"}, "ground_state": {"method": "r²SCAN", "program": "our DFT code", "energy_above_hull_meV_per_atom": 90, "magnetic_order": "ferromagnetic"}, "notes_on_the_results": {"notes": ["Within 1.5 eV of the Fermi level the density of states, per eV and atom and averaged over about 0.1 eV, is highest (0.71) at −1.00 eV. It stays above half of that from −1.33 to +0.97 eV. Within 1.5 eV of the Fermi level it is lowest (0.26) at +1.30 eV.", "The remaining notes are on the crystal's structure and ground state.", "DFT often gives a metal weak moments that the real one lacks, so this one's may not be real."]}, "run_times": {"this_property": ["Our DFT code, r²SCAN single point with density of states (6 atoms, 576 k-points, 3,825-point k-mesh for the density of states, spin-polarised): 18 s on 16 vCPUs (Intel Xeon)."]}}